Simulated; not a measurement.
{"formula": "ScInS2", "space_group": "R3m", "property": "lattice thermal conductivity", "of": {"temperature_K": 300}, "method": {"name": "harmonic phonons by finite displacements in r²SCAN", "program": "Our DFT code for the forces and phonopy 4.13 for the interpolation, with our own scripts for the force constants and sums", "known_error": "In our tests of r²SCAN, 11 of 136 crystals with a measured structure had an imaginary mode, and in 7 crystals whose lowest mode was at 20i to 73i cm⁻¹, VASP's lay within 9 cm⁻¹ of it."}, "notes": ["Wavevectors q are in the reciprocal axes of the conventional cell."], "caution": "Some of these results are doubtful; see the notes after them.", "structure": {"cell": {"a": 3.733, "c": 22.582}, "sites": [["Sc", "3a", 0, 0, 0], ["In", "3a", 0, 0, 0.1703], ["S", "3a", 0, 0, 0.396], ["S", "3a", 0, 0, 0.6016]], "relaxed_in": "r²SCAN", "starting_structure": "a calculated one from the Alexandria database"}, "values": {"conductivity_W_per_m_K": null}, "ground_state": {"method": "r²SCAN", "program": "our DFT code", "energy_above_hull_meV_per_atom": 57, "magnetic_order": "none"}, "notes_on_the_results": {"notes": ["No conductivity was calculated, since the Boltzmann equation needs every phonon to be real.", "There are imaginary modes at 5 of the 8 wavevectors that were calculated. The lowest calculated mode is 38i cm⁻¹ at q = (1/4, 1/4, 0). It has 97% of its kinetic energy on In, and moves the atoms mostly along c. In moves furthest. So the crystal would distort at 0 K, unless zero-point motion prevents it. Heat can make such a structure stable, which harmonic phonons can't show.", "The remaining notes are on the crystal's structure and ground state.", "Another structure of this formula, one built by analogy with a form of TlScS₂, in space group P6_3/mmc, lies 15 meV per atom below the crystal.", "At its size, the gap in r²SCAN is typically 20 to 40% too narrow, by our tests, and can be under half the real one."]}, "run_times": {"this_property": ["Our DFT code, r²SCAN single point, 9 runs (4 atoms, 800 k-points): 16 to 40 s each on 4 vCPUs (AMD EPYC), summing to 4.7 min.", "Our DFT code, r²SCAN single point, 48 runs: from 16 s (8 atoms, 400 k-points) to 63 s (16 atoms, 200 k-points) on 16 vCPUs, summing to 23 min.", "Our DFT code, r²SCAN DFPT permittivity and Born charges with their ground state (4 atoms, 196 k-points, 784-point k-mesh for the density and further k-points of its own for the field's response): 59 s on 4 vCPUs (AMD EPYC).", "phonopy, phonon spectrum and thermal properties from given force constants (4 atoms): 2 s on 4 vCPUs (AMD EPYC).", "phonopy, phonon density of states from given force constants (4 atoms): 2 s on 4 vCPUs (AMD EPYC).", "Together these used 6.6 vCPU-hours."]}}